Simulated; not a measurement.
{"formula": "Cr6Rh5Ir", "space_group": "Immm", "property": "plasma frequency and Fermi velocity", "method": {"name": "r²SCAN", "program": "The DFT code and BoltzTraP2 26.3.1", "known_error": "In our tests on 28 metals, its plasma frequencies missed the measured ones by 13% in the median and were mostly too high, most of all in the magnets Fe and FeSn, at 1.7 and 2.6 times the measured."}, "notes": ["BoltzTraP2 interpolated the bands from 15096 irreducible k-points. The sums over the Fermi surface are at 300 K, without spin–orbit coupling. The plasma frequency is Drude's, unscreened. All electrons are taken to have one mean free path λ, which isn't calculated. Correlations that make electrons heavier are left out.", "These are the figures of the magnetic order that is given, and can change much with that order.", "The remaining notes are on the crystal's structure and ground state.", "r²SCAN puts the magnetic metals Cr, Fe and Co too low in energy beside many of their compounds, so one that has been made can seem unstable, most of all where that element is among its competing phases.", "r²SCAN can give a metal moments that are too large, or that the real one lacks, and can choose the wrong order.", "r²SCAN's large moments on Cr made several metals' volumes over 5% too large in our tests."], "caution": "Some of these results are doubtful; see the notes after them.", "structure": {"cell": {"a": 3.847, "b": 7.358, "c": 11.536}, "sites": [["Cr", "4g", 0, 0.2504, 0], ["Cr", "8l", 0, 0.2499, 0.3335], ["Rh", "2b", 0, 0.5, 0.5], ["Rh", "4i", 0, 0, 0.166], ["Rh", "4j", 0.5, 0, 0.333], ["Ir", "2c", 0.5, 0.5, 0]], "relaxed_in": "r²SCAN", "starting_structure": "a calculated one from the Alexandria database"}, "values": {"plasma_frequency_eV": 4.66, "rms_fermi_velocity_1e5_m_per_s": 3.23, "resistivity_times_mean_free_path_1e-16_ohm_m2": 8.28, "lowest_plasma_frequency_eV": 4.42, "highest_plasma_frequency_eV": 4.92, "resistivity_times_mean_free_path_along_best_axis_1e-16_ohm_m2": 7.56, "resistivity_times_mean_free_path_along_worst_axis_1e-16_ohm_m2": 9.17}, "ground_state": {"method": "r²SCAN", "program": "dft", "energy_above_hull_meV_per_atom": 10, "magnetic_order": "antiferromagnetic"}, "notes_on_the_results": {"notes": ["The plasma frequency is 4.92 eV along b, 4.63 along a and 4.42 along c, with a root mean square of 4.66. On their own k-mesh, these sums have 1.09 states per eV and atom at the Fermi level.", "The resistivity times λ is 7.56 × 10⁻¹⁶ Ω m² along b, 8.26 along a and 9.17 along c, with a harmonic mean of 8.28.", "These figures aren't quite converged: between the two densest k-meshes that were used, the lowest, the middle and the highest plasma frequency differ by 0.21, 0.15 and 0.24 eV, and their root mean square by 4%."]}, "run_times": {"this_property": ["r²SCAN single point with band energies, 117 runs (24 atoms, 270 k-points, spin-polarised): from 48 s (bands at 50 k-points) to 5.6 min (bands at 236 k-points) on 16 vCPUs, summing to 4.2 h.", "BoltzTraP2, band interpolation and Boltzmann transport, 5 runs (24 atoms, 44 bands): from 8 s (50 irreducible k-points) to 40 s (1,998 irreducible k-points) on 4 vCPUs (AMD EPYC), summing to 79 s.", "BoltzTraP2, band interpolation and Boltzmann transport, 2 runs (24 atoms, 44 bands): 2.2 min (5,421 irreducible k-points) and 18 min (15,096 irreducible k-points) on 32 vCPUs.", "Together these used 79 vCPU-hours."]}}